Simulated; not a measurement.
{"formula": "NiAmAtO6", "space_group": "P312", "property": "relaxed structure and formation energy", "method": {"name": "r²SCAN+U (U = 2.4 eV on Ni)", "program": "dft", "known_error": "On oxides and halides with a U in our tests, it missed measured formation enthalpies by 0.03 eV per atom and volumes by 1% on average."}, "notes": ["DFT took every step of the relaxation. No distortion of lower symmetry was looked for, except any that an order of spins or orbitals brings, so the crystal may be unstable against one.", "The values with spin–orbit coupling rest on a further run, with no atom moved and the spins started along c. All the others leave it out. With Pa to Cm we haven't tested the coupling's effect on the formation energy against measurement, and it can differ much between functionals and between programs.", "The hull is built from a list of measured and predicted phases of these elements, in the same method. Most of those were relaxed by a learned potential and then loosely by DFT, which in a few left the potential's cell as it was.", "The energies of the metals with a U, and of O₂, F₂ and Cl₂, each have a shift that is fitted to measured formation enthalpies.", "The density takes Am's mass number as 243.", "Our list of phases has no other structure of this formula, so none was compared.", "Nearly all the compounds of Am and At from which the hull is built are copies of like elements' compounds, so a missing competing phase is likelier than usual.", "Spin–orbit coupling, left out unless a result names it, is strong in At. In our r²SCAN tests it raised four astatides' formation energies by 0.2 eV per At atom, lowered KAtF₄'s by as much, and narrowed the astatides' gaps by up to 0.9 eV.", "A partly filled 5f shell has several states in r²SCAN, and a calculation can end in one that is up to 0.1 eV per atom above the lowest, with another gap and another ranking of the magnetic orders. In our tests against measurement, r²SCAN bound trivalent americium too weakly, by about 0.8 eV for each Am atom, and tetravalent by 0.4. So it can make americium divalent where it really isn't.", "The moments on americium are the spins alone, without the orbital moment. In trivalent americium, the usual kind, the orbital moment cancels the spin, so americium may really have no moment.", "Its two gaps alone don't show whether spin–orbit coupling has inverted the bands.", "r²SCAN+U can choose the wrong magnetic order, or give one to a crystal that really has none."], "caution": "Some of these results are doubtful; see the notes after them.", "structure": {"cell": {"a": 5.299, "c": 4.825}, "sites": [["Ni", "1a", 0, 0, 0], ["Am", "1d", "1/3", "2/3", 0.5], ["At", "1e", "2/3", "1/3", 0], ["O", "6l", 0.3226, -0.0023, 0.7621]], "relaxed_in": "r²SCAN+U (U = 2.4 eV on Ni)", "before_relaxation": {"source": "a guess, made by putting other elements into another crystal's structure, with its cell estimated from like compounds, by learned potentials and a fit to DFT's volumes", "space_group": "P312", "cell": {"a": 5.132, "c": 5.014}, "sites": [["Ni", "1a", 0, 0, 0], ["Am", "1d", "1/3", "2/3", 0.5], ["At", "1e", "2/3", "1/3", 0], ["O", "6l", 0.3538, 0.0428, 0.7881]]}}, "values": {"formation_energy_eV_per_atom": -1.432, "energy_above_hull_meV_per_atom": 99, "band_gap_eV": 0.0, "states_at_fermi_level_per_eV_per_atom": 0.03, "unenhanced_sommerfeld_coefficient_mJ_per_K2_per_mol_of_atoms": 0.07, "density_g_per_cm3": 8.6, "volume_Å3_per_atom": 13.04, "magnetic_order": "ferromagnetic", "kind_of_order_is_decided_in_this_method": true, "net_moment_μB_per_formula_unit": 6.0, "formation_energy_with_spin_orbit_eV_per_atom": -1.416, "band_gap_with_spin_orbit_eV": 0.09, "dimensions_of_bonding": 3, "is_polar": false, "nearest_neighbours_Å": {"Ni–O": 2.06, "At–O": 2.14, "Am–O": 2.19}, "neighbours": {"Ni": "6 O at 2.06 Å [NiO₆ octahedron]", "Am": "6 O at 2.19 Å [AmO₆ octahedron]", "At": "6 O at 2.14 Å", "O": "1 Ni at 2.06 Å, 1 At at 2.14 Å and 1 Am at 2.19 Å"}, "shortest_distances_of_other_pairs_Å": {"Ni–Am": 3.9}, "lowest_mixture_of_other_formulas": [{"formula": "NiAt2O6", "space_group": "P2_1", "share_of_atoms": 0.5, "formation_energy_eV_per_atom": -0.657, "structure_is_by_analogy": true}, {"formula": "AmO2", "space_group": "Fm-3m", "share_of_atoms": 0.333, "formation_energy_eV_per_atom": -3.191}, {"formula": "Ni7O8", "space_group": "Fm-3m", "share_of_atoms": 0.119, "formation_energy_eV_per_atom": -1.166, "structure_is_from": "our own calculations"}, {"formula": "O2", "share_of_atoms": 0.048}], "energy_above_that_mixture_meV_per_atom": 99}, "notes_on_the_results": {"notes": ["The states at the Fermi level are averaged over about 0.1 eV. Its bands overlap so little that this average may be what gives it most of them, so they and the Sommerfeld coefficient are only rough.", "Through its 6 O, Ni shares edges with 3 At, and corners with 6 Am. Through its 6 O, Am shares corners with 6 Ni and 6 At. Through its 6 O, At shares edges with 3 Ni, and corners with 6 Am.", "The formation energy is relative to Ni's fitted energy, distorted double hcp Am (antiferromagnetic in r²SCAN, unlike the real metal), solid At₂ (a calculated form, as the solid has never been made) and O₂'s fitted energy.", "Astatine and americium have no stable isotopes, so this crystal is radioactive.", "Occupations of the d shells' natural orbitals, out of 1 for each spin, with U = 2.4 eV on Ni: Ni, majority 1.00, 0.99 × 2, 0.97 × 2 and minority 1.00 × 3, 0.15 × 2.", "The electrons with a U may settle in several states, and this is the lowest that a search found in this cell.", "It has no gap, as the valence and conduction bands overlap, by at least 0.04 eV. r²SCAN puts the filled 5f levels of americium too high and the empty ones too low, which can close a gap, and then makes its magnetic order unreliable.", "The crystal comes out as a metal with its U, which suits insulators: a U favours moments, and an order of charges or orbitals that would open a gap can be missed."]}, "run_times": {"relaxation_and_ground_state": ["r²SCAN+U single point, 8 runs (spin-polarised): from 12 s (9 atoms, 4×4×4 k-mesh, light settings) to 58 s (9 atoms, 192 k-points, light settings) on 4 vCPUs (Intel Xeon), summing to 5.3 min.", "r²SCAN+U single point, 8 runs (spin-polarised): from 25 s (18 atoms, 96 k-points, light settings) to 9.2 min (18 atoms, 768 k-points) on 16 vCPUs, summing to 21 min.", "r²SCAN+U single point (36 atoms, 384 k-points, spin-polarised): 10 min on 32 vCPUs (Intel Xeon).", "r²SCAN+U search for the lowest filling of the orbitals, 2 runs (9 atoms, 3×3×3 k-mesh, spin-polarised, light settings): 16 s to 2.4 min each on 4 vCPUs (Intel Xeon).", "r²SCAN+U relaxation, 4 runs (spin-polarised): from 4.5 min (18 atoms, 72 k-points, 13 steps) to 14 min (36 atoms, 40 k-points, 11 steps) on 16 vCPUs (Intel Xeon), summing to 38 min.", "r²SCAN+U single point with band energies, 6 runs (9 atoms, 1,536 k-points, spin-polarised): from 68 s (bands at 24 k-points) to 2.6 min (bands at 762 k-points) on 16 vCPUs, summing to 12 min.", "r²SCAN+U single point with density of states (9 atoms, 150 k-points, 1,200-point k-mesh for the density of states, spin-polarised): 16 s on 16 vCPUs (AMD EPYC).", "r²SCAN+U+SOC single point with density of states (9 atoms, 150 k-points, 1,200-point k-mesh for the density of states): 4.4 min on 16 vCPUs (Intel Xeon).", "r²SCAN+U+SOC single point with band energies, 2 runs (9 atoms, 150 k-points): 2.4 min (bands at 18 k-points) and 7.2 min (with a search for the band edges over many further k-points) on 16 vCPUs (Intel Xeon).", "Together these used 28 vCPU-hours."]}}